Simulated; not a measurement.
{"formula": "Fe2Pd8Si", "space_group": "C2/m", "property": "magnetic ground state among collinear orders", "method": {"name": "r²SCAN", "program": "dft", "known_error": "On metals of V to Ni other than oxides and halides in our tests, it told rightly whether a magnet has a net moment or is an antiferromagnet in 82 of 96, made strong magnets' net moments 14% too large on average, and gave moments to 13 of 22 that have no magnetic order. Its competing phases and elements may have used any of our builds. Put on one zero, their energies agreed within 0.13 meV per atom in nine of ten, but about one magnetic run in fifty ended in another state."}, "notes": ["The moments are spins alone, and a site's is that within a sphere whose radius is about 0.4 of its atom's shortest bond.", "A label such as Pd1 counts that element's sites, in the structure's order.", "Moments that are too large can reverse the polarisation's sign, as they do in iron.", "r²SCAN puts the magnetic metals Cr, Fe and Co too low in energy beside many of their compounds, so one that has been made can seem unstable, most of all where that element is among its competing phases.", "In our tests r²SCAN made most magnetic metals' net moments too large, a few by over half. A weak moment can be several times too large, and even a large one may not be real."], "caution": "Some of these results are doubtful; see the notes after them.", "values": {"magnetic_order": "ferromagnetic", "kind_of_order_is_decided_in_this_method": true, "net_moment_μB_per_formula_unit": 8.22, "magnetisation_T": 0.6, "site_moments_μB": {"Fe": 3.48, "Pd1": 0.15, "Pd2": 0.19, "Pd3": 0.31, "Pd4": 0.1}, "spin_polarisation_at_fermi_level_percent": -45, "list_of_orders": [{"order": "parallel spins", "energy_meV_per_magnetic_atom": 0}, {"order": "spins opposed in none of the Fe–Fe pairs at 3.06 Å, none at 4.32 Å and half at 5.81 Å", "energy_meV_per_magnetic_atom": 11.8}, {"order": "spins opposed in none of the Fe–Fe pairs at 3.06 Å, all at 4.32 Å and none at 5.81 Å", "energy_meV_per_magnetic_atom": 18.0}, {"order": "spins opposed in none of the Fe–Fe pairs at 3.06 Å, none at 4.32 Å and all at 5.81 Å", "energy_meV_per_magnetic_atom": 22}, {"order": "spins opposed in all of the Fe–Fe pairs at 3.06 Å, none at 4.32 Å and none at 5.81 Å", "energy_meV_per_magnetic_atom": 77}]}, "structure": {"cell": {"a": 13.754, "b": 4.109, "c": 5.743, "beta": 102.28}, "sites": [["Fe", "4i", 0.2851, 0, 0.3386], ["Pd", "4i", 0.095, 0, 0.4465], ["Pd", "4i", 0.1667, 0, 0.9267], ["Pd", "4i", 0.3362, 0, 0.7753], ["Pd", "4i", 0.4653, 0, 0.235], ["Si", "2a", 0, 0, 0]], "relaxed_in": "r²SCAN", "starting_structure": "a calculated one from the Alexandria database"}, "ground_state": {"method": "r²SCAN", "program": "dft", "energy_above_hull_meV_per_atom": 76}, "notes_on_the_results": {"notes": ["By their coarse meshes of k-points, the list's energies can be several meV off.", "The polarisation is averaged over about 0.1 eV, and is negative since it favours the minority spin.", "This is the lowest state found from 15 collinear starts. The list's distances and energies, per Fe, are from rougher runs with fewer k-points, on the structure relaxed from parallel spins. With the two compared states relaxed and with the full k-points, the best other state of short period (spins opposed in none of the pairs at 3.06 Å, all at 4.32 Å and none at 5.81 Å) lies 19.7 meV per Fe higher. An order that turns over less often, as with two layers up and two down, or unevenly, as with one spin in four, lies closer to parallel spins, at +14.1 meV per Fe with the full k-points, but isn't counted as the best other state. The list leaves out further states, from +26 up."]}}